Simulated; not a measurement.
{"formula": "Ba2BiSbO6", "space_group": "R-3", "property": "point defect", "of": {"defect": "Si on Sb's site"}, "method": {"name": "r²SCAN supercell at one k-point, searched from several starting structures in PBEsol, relaxed in VASP, given its energies by single points in our DFT code, corrected for its size, and set against HSE06's band edges", "program": "VASP 6.6.1 for the supercells' structures, with our DFT code for their energies, our DFT code for the band edges and the permittivity, and pydefect 0.10.1 for the correction", "known_error": "Twenty-four acceptors' levels were 0.26 eV from measured ones on average, and mostly too deep; formation energies were 0.5 eV off for Schottky and Frenkel pairs, nearly all in halides, and a like calculation of neutral oxygen vacancies was 0.8 eV off. All those tests but the oxygen vacancies' had VASP's energies for the supercells, and not our DFT code's. The cells weren't relaxed again in our DFT code, which would usually change the energies only slightly."}, "notes": ["Charges from +1 to −1 were calculated, in a supercell of 60 atoms whose images lie 10.4 Å apart. There, at one mean-value k-point, away from Γ, VASP relaxed nine defect structures with PBEsol, and then, with r²SCAN, the best at each charge that the defect held. A relaxation stops, often at its first step in the second functional, once it is predicted to gain under 4 meV more in the first or 8 meV in the second, and that gain is counted. One that runs out of steps may have up to 50 meV left. The size correction (after Kumagai and Oba) uses a static permittivity of 29 to 35 by axis.", "O₂ is taken as no richer than at 1000 K and 1 bar, and all else is at 0 K.", "This Si has no valence electron left to give once the defect's charge is −1, so at +1 the further holes are on the host's atoms. Only the nearest neighbours are listed, so longer bonds may be left out. In such a compound of Bi, HSE06's gap may be too wide as well as too narrow, and the levels' depths err with it. The edges' error also passes into the formation energies of charged states, and of those with a shallow or localised carrier.", "The remaining notes are on the crystal's structure and ground state.", "With spin–orbit coupling a gap in r²SCAN is usually too narrow, so it needn't be nearer the real one than the gap without."], "caution": "Some of these results are doubtful; see the notes after them.", "values": {"host_band_gap_eV": 2.87, "stable_charges": [1, -1], "transition_levels": [{"charges": "+1/-1", "above_valence_band_eV": 0.79, "below_conduction_band_eV": 2.08}], "formation_energy_with_fermi_level_at_valence_band_top_eV": {"+1": null, "-1": 3.71}, "formation_energy_with_fermi_level_in_mid_gap_eV": 2.28, "growth_for_these_energies": {"favours_the_defect": "most", "chemical_potentials_from_elements_at_0_K_eV": {"Si": -7.56, "Sb": -3.32}, "in_equilibrium_with": ["O₂ gas at 1000 K and 1 bar", "solid Bi₂O₃ from the Materials Project", "solid Ba₂SiO₄ from the Materials Project"]}}, "structure": {"cell": {"a": 6.08, "c": 14.73}, "sites": [["Ba", "6c", 0, 0, 0.251], ["Bi", "3a", 0, 0, 0], ["Sb", "3b", 0, 0, 0.5], ["O", "18f", 0.027, 0.4679, 0.2448]], "relaxed_in": "r²SCAN", "starting_structure": "a measured one from the Crystallography Open Database"}, "ground_state": {"method": "r²SCAN", "program": "our DFT code", "energy_above_hull_meV_per_atom": 0, "magnetic_order": "none"}, "notes_on_the_results": {"notes": ["Aligned by the mean electrostatic potential, HSE06's valence-band top lies 0.41 eV below r²SCAN's, and its conduction-band bottom 0.14 eV above r²SCAN's, whose gap is 2.31 eV with the supercell's settings. These values leave out spin–orbit coupling, which narrows the ground state's gap by 0.27 eV. Unless it is said below, a deep level stays put while those edges move, so its depth changes by that edge's shift.", "The formation energies and levels are from single points in our DFT code with r²SCAN, at the same k-point, on the structures that VASP relaxed: the perfect cell's and the defect's at charges of +1, 0 and −1, and also as the trapped hole distorts it. The elements' energies are our DFT code's too, as the chemical potentials are. The structures, the spins, the orbitals that decide which states count and the relaxation that follows a capture are VASP's. So are r²SCAN's own gap and band edges above.", "The level (+1/−1) takes more than one electron at once (negative U), and there the charge 0 lies 0.35 eV higher with its hole self-trapped (and its self-interaction taken out).", "At a charge of −1, it has 6 O at 1.86 Å, where Sb had 6 O at 2.00 Å. At a charge of +1, it has 5 O at 1.71 to 1.83 Å, where Sb had 6 O at 2.00 Å (of which 1 O is now 2.67 Å away), and lies 0.3 Å off the site.", "The following capture's numbers are only for information, and aren't settled, since one of its two states is never stable. At a charge of 0 the defect can capture an electron from the conduction-band bottom, which frees 2.43 eV. The atoms then move, by 3.6 amu^½ Å in mass-weighted distance, and give 1.05 eV to phonons, so the emission peaks at 1.38 eV. Of that relaxation, 0.32 eV is the correction for the cell's size, mostly for the ions' polarisation beyond it. The motion and its forces are only those within the cell. By the forces that set off that motion, the phonons' mean energy is 57 meV, and so the Huang–Rhys factor is 18. That makes the band 0.58 eV wide at half its height in the cold, and 0.64 eV at 300 K. The two states' parabolas cross 0.45 eV up, which is the classical barrier to capture without light. Any error in HSE06's gap passes into these energies. This capture is at the level (0/−1), 0.44 eV above the valence-band top and 2.43 eV below the conduction-band bottom. That isn't among the levels above, since the state at a charge of 0 misses being stable by 0.35 eV where it comes nearest. In that state the hole traps itself. It is shared by two O, which close from 2.63 to 2.28 Å and hold 39% of its orbital each.", "With the Fermi level at the valence-band top, the formation energy is 3.28 eV at a charge of 0. By these runs that charge is never stable.", "With two or more holes, this defect may have a lower structure than the search found, since two O atoms can then bond, and not every pair was tried. So the values that this is likeliest to change aren't given, and the others are for the structures that were found.", "The remaining notes are on the crystal's structure and ground state.", "Without spin–orbit coupling, a wide gap in r²SCAN of an oxide of Bi is typically within about 10% of the measured edge of absorption."]}, "run_times": {"this_property": ["Our DFT code, r²SCAN single point (10 atoms, 4×4×4 k-mesh): 6 s on 4 vCPUs (AMD EPYC).", "Our DFT code, HSE06 single point with band energies (10 atoms, 4×4×4 k-mesh, bands at 2 k-points): 34 s on 16 vCPUs (AMD EPYC).", "Our DFT code, r²SCAN single point with band energies (10 atoms, 5×5×5 k-mesh, bands at 4 k-points): 9 s on 4 vCPUs (AMD EPYC).", "Our DFT code, r²SCAN DFPT Γ-point phonons, permittivity and Born charges with their ground state (10 atoms, 4×4×4 k-mesh, further k-points of its own for the field's response): 26 s on 16 vCPUs (AMD EPYC).", "pydefect, finite-size charge corrections, 13 runs: 1 to 3 s each on 4 vCPUs (AMD EPYC), summing to 27 s.", "Our DFT code, r²SCAN single point, 5 runs (60 atoms, 1 k-point): from 12 s to 1.8 min (spin-polarised) on 4 vCPUs (Intel Xeon), summing to 4.4 min.", "Our DFT code, r²SCAN single point with band energies (10 atoms, 5×5×5 k-mesh, bands at 16 k-points): 17 s on 4 vCPUs (Intel Xeon).", "Its runs, timed or not, include those on the perfect crystal, and any on an element, but not those behind its hull of competing phases."]}}